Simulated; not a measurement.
{"formula": "Sc2Mo3O12", "space_group": "Pbcn", "property": "point defect", "of": {"defect": "interstitial Sc"}, "method": {"name": "DD-RSH-CAM supercell at one k-point, with the atoms held where r²SCAN left them after a search in PBEsol, and corrected for its size", "program": "VASP 6.6.1, with our DFT code for the band gap and the permittivities, and pydefect 0.10.1 for the correction", "known_error": "This sort of defect wasn't checked systematically, but donors' levels deeper than 0.1 eV were 0.4 eV from measured ones on average, and anion vacancies' 0.2 eV."}, "notes": ["Charges from +3 to −1 were calculated, in a supercell of 68 atoms whose images lie 9.6 Å apart. There, at one mean-value k-point, away from Γ, VASP relaxed 17 defect structures with PBEsol, and then, with r²SCAN, the best at each charge that the defect held. A relaxation stops, often at its first step in the second functional, once it is predicted to gain under 4 meV more in the first or 8 meV in the second, and that gain is counted. One that runs out of steps may have up to 50 meV left. The size correction (after Kumagai and Oba) uses a static permittivity of 8.4 to 9.1 by axis.", "VASP then ran DD-RSH-CAM on five of the defect's structures and on the perfect cell, with the atoms held. Those are the states that were stable in r²SCAN or might become so, with any other spin that lay lowest in PBEsol but that neither of the two could hold, and the hybrid hasn't tested any other charge. The valence-band top is the perfect cell's highest level, moved by r²SCAN's step from its k-point to the true top, and the gap of 7.4 eV is DD-RSH-CAM's by our DFT code. DD-RSH-CAM's share of exact exchange falls from 100% at short range to 31% at long range, which is the inverse of the crystal's electronic permittivity, and is half way between at 0.4 Å. Where a band edge is made of d levels whose shell isn't full, DD-RSH-CAM's gap can be far too wide: by 1 to 3 eV in the monoxides from MnO to NiO (Liu et al., 2020, J. Phys.: Condens. Matter 32, 015502). In our tests it is 0.7 eV too wide in TiO₂, whose shell is empty, and in LiCoO₂, whose cobalt has no moment, it is 6.5 eV where HSE06 gives 4.2.", "Where Sc has a partly filled d or f shell, its levels are less sure, since its structures and spins come from semilocal functionals, and a hybrid too can misplace such a shell.", "Each charge's spin was chosen at a k-point that splits degenerate levels, and in PBEsol unless another came close there, so a higher one may be the true one. Only its likeliest places were calculated, so a lower one may have been missed. Only the nearest neighbours are listed, so longer bonds may be left out.", "The remaining notes are on the crystal's structure and ground state.", "In a wide-gap oxide of Ti, V, Nb, Ta, Mo or W, the gap in r²SCAN is typically 0 to 15% below the measured edge of absorption, by our tests."], "caution": "Some of these results are doubtful; see the notes after them.", "values": {"host_band_gap_eV": 7.39, "stable_charges": null, "transition_levels": [{"charges": "+3/+2", "above_valence_band_eV": 4.29, "below_conduction_band_eV": 3.1}, {"charges": "+2/0", "above_valence_band_eV": null, "below_conduction_band_eV": null}, {"charges": "0/-1", "above_valence_band_eV": null, "below_conduction_band_eV": null}]}, "structure": {"cell": {"a": 13.296, "b": 9.591, "c": 9.686}, "sites": [["Sc", "8d", 0.119, 0.2492, 0.0349], ["Mo", "4c", 0, 0.9753, 0.25], ["Mo", "8d", 0.1447, 0.3968, 0.3804], ["O", "8d", 0.0275, 0.3231, 0.4225], ["O", "8d", 0.0592, 0.13, 0.8749], ["O", "8d", 0.0909, 0.0824, 0.1706], ["O", "8d", 0.1402, 0.4216, 0.9074], ["O", "8d", 0.1709, 0.3638, 0.2049], ["O", "8d", 0.2386, 0.3226, 0.4859]], "relaxed_in": "r²SCAN", "starting_structure": "a calculated one from the Materials Project"}, "ground_state": {"method": "r²SCAN", "program": "our DFT code", "energy_above_hull_meV_per_atom": 0, "magnetic_order": "none"}, "notes_on_the_results": {"notes": ["The study in r²SCAN has these doubts. At a charge of −1, but for the move of the conduction-band bottom to HSE06's, electrons are bound hardly more deeply than in the perfect crystal, if at all, and may lie on the host. So that charge isn't counted. Whether a charge more negative than 0 is stable isn't known, since that turns on an energy that this method can't give. The hybrid ran only on its structures, so a level beside a charge of −1 isn't settled here either.", "At a charge of +1 it was run only without spin, between two states that have spin. So a lower state there may have been missed, and the level that skips it isn't settled.", "As the Fermi level rises through the gap, the defect's charge seems to go from +3 to +2, then 0, then −1. (+3/+2) lies 4.29 eV above the valence-band top and 3.10 eV below the conduction-band bottom. (+2/0) isn't settled, and came out 5.54 eV above the valence-band top and 1.85 eV below the conduction-band bottom. It takes more than one electron at once (negative U), and there the charge +1 lies 0.90 eV higher. (0/−1) isn't settled, and came out 6.77 eV above the valence-band top and 0.62 eV below the conduction-band bottom.", "Counting from the valence-band top, the study from r²SCAN's energies, in HSE06's gap of 5.1 eV, has (+3/+2) at 3.38 eV; (+2/+1) at 4.36 eV; (+1/0) at 4.58 eV; (0/−1) at 4.91 eV. That puts (+3/+2) 1.76 eV, (+2/+1) 0.78 eV, (+1/0) 0.56 eV and (0/−1) 0.23 eV below HSE06's conduction-band bottom. Not all of that study's levels are settled.", "At a charge of +3, it has 6 O at 2.05 to 2.31 Å, and one O atom has moved 0.9 Å towards it. At a charge of +2, with one unpaired electron and 85% of the atoms' spin on one Mo, it has 6 O at 2.04 to 2.28 Å, and one O atom has moved 0.8 Å towards it. At a charge of 0, with three unpaired electrons and 85% of the atoms' spin on three Mo, it has 6 O at 2.11 to 2.21 Å, and one O atom has moved 0.9 Å towards it. At a charge of −1, with two unpaired electrons and 81% of the atoms' spin on two Mo, it has 6 O at 2.06 to 2.22 Å, and one O atom has moved 1.1 Å towards it.", "At a charge of −1, DD-RSH-CAM leaves a force of 2.3 eV/Å, net of any in the perfect cell, on an atom, so that state might gain up to some tenths of an eV by relaxing."]}, "run_times": {"this_property": ["Our DFT code, r²SCAN DFPT permittivity and Born charges with their ground state (68 atoms, 8 k-points, further k-points of its own for the field's response): 3.2 min on 16 vCPUs (Intel Xeon).", "Our DFT code, RPA@r²SCAN dielectric matrix at one q-point with its ground state (68 atoms, 1 k-point, 5,153 empty bands, 100 eV screening cutoff): 6.6 min on 16 vCPUs (AMD EPYC).", "Our DFT code, DD-RSH-CAM single point (68 atoms, 4 k-points): 3.0 min on 32 vCPUs (AMD EPYC).", "Our DFT code, DD-RSH-CAM's screened stand-in single point with band energies (68 atoms, 4 k-points, bands at 4 k-points): 14 min on 32 vCPUs (AMD EPYC).", "Our DFT code, r²SCAN single point (68 atoms, 8 k-points): 30 s on 4 vCPUs (Intel Xeon 6975P-C).", "Our DFT code, HSE06 single point with band energies (68 atoms, 4 k-points, bands at 4 k-points): 8.2 min on 32 vCPUs (AMD EPYC).", "Our DFT code, r²SCAN single point with band energies (68 atoms, 3×3×3 k-mesh, bands at 4 k-points): 43 s on 4 vCPUs (AMD EPYC 9R45).", "Our DFT code, r²SCAN DFPT Γ-point phonons, permittivity and Born charges with their ground state (68 atoms, 8 k-points, further k-points of its own for the field's response): 12 s on one H100 GPU.", "pydefect, finite-size charge corrections, 23 runs: 2 to 3 s each on 4 vCPUs (AMD EPYC), summing to 53 s.", "Its runs, timed or not, include those on the perfect crystal, and the semilocal search for the defect's structures."]}}